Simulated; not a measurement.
{"formula": "Li2MgH4", "space_group": "Pbam", "property": "effective masses", "method": {"name": "r²SCAN without spin–orbit coupling or phonons, as the bare bands' conductivity masses, averaged over each edge's carriers at 300 K", "program": "The DFT code and BoltzTraP2 26.3.1", "known_error": "In our tests against HSE06 with spin–orbit coupling, r²SCAN's mean masses were 8% off for the electrons of 12 semiconductors and 13% off for the holes of nine, which were mostly too light."}, "notes": ["A carrier's mass is the harmonic mean over directions.", "The distance to the next band is the least at one k-point, among the states within 0.1 eV of the edge.", "Coordinates of k are in the reciprocal axes of the conventional cell.", "The remaining notes are on the crystal's structure and ground state.", "The gap in r²SCAN is typically 20 to 30% too narrow, by our tests."], "values": {"electron_mass_mₑ": 0.47, "electron_masses_by_direction_mₑ": {"along c": 0.35, "along a": 0.54, "along b": 0.63}, "electron_density_of_states_mass_mₑ": 0.76, "effective_density_of_conduction_states_at_300_K_per_cm3": 1.7e+19, "conduction_bottom_at": "near k = (0.33, 0, 0.5)", "distance_to_the_next_conduction_band_eV": 0.54, "hole_mass_mₑ": 0.85, "hole_masses_by_direction_mₑ": {"along a": 0.67, "along c": 0.68, "along b": 1.8}, "hole_density_of_states_mass_mₑ": 0.95, "effective_density_of_valence_states_at_300_K_per_cm3": 2.3e+19, "valence_top_at": "zone-boundary point k = (0, 0, 0.5)", "distance_to_the_next_valence_band_eV": 0.27}, "structure": {"cell": {"a": 4.874, "b": 9.254, "c": 2.913}, "sites": [["Li", "4g", 0.0152, 0.29, 0], ["Mg", "2b", 0, 0, 0.5], ["H", "4g", 0.2044, 0.0875, 0], ["H", "4h", 0.2224, 0.8244, 0.5]], "relaxed_in": "r²SCAN", "starting_structure": "a calculated one from the Materials Project"}, "ground_state": {"method": "r²SCAN", "program": "dft", "energy_above_hull_meV_per_atom": 20, "magnetic_order": "none"}, "run_times": {"this_property": ["r²SCAN single point with band energies, 2 runs (14 atoms, 72 k-points): 3 s (bands at 1 k-point) and 4 s (bands at 78 k-points) on 4 vCPUs (AMD EPYC).", "r²SCAN single point with band energies, 5 runs (14 atoms, 72 k-points): from 3 s (bands at 296 k-points) to 9 s (bands at 320 k-points) on 16 vCPUs, summing to 27 s.", "BoltzTraP2, band interpolation and Boltzmann transport (14 atoms, 4 bands, 810 irreducible k-points): 35 s on 4 vCPUs (AMD EPYC).", "Together these used 10 vCPU-minutes."]}}